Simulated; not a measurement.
{"formula": "ZnBe2Se3", "space_group": "Cc", "property": "point defect", "of": {"defect": "Al on Be's site", "site": ["Be", "4a", 0.002, 0.2543, 0.502]}, "method": {"name": "HSE06 supercell at one k-point, with the atoms held where r²SCAN left them after a search in PBEsol, and corrected for its size", "program": "VASP 6.6.1, with our DFT code for the band gap and the permittivities, and pydefect 0.10.1 for the correction", "known_error": "Twenty donors' levels were 0.13 eV from measured ones on average, but the eight deeper than 0.1 eV were 0.3 off and the worst 1.2."}, "notes": ["Only the nearest neighbours are listed, so longer bonds may be left out.", "The remaining notes are on the crystal's structure and ground state.", "The gap in r²SCAN is typically 20 to 30% too narrow, by our tests."], "caution": "Some of these results are doubtful; see the notes after them.", "structure": {"cell": {"a": 6.517, "b": 11.322, "c": 6.505, "beta": 109.1}, "sites": [["Zn", "4a", 0, 0.0863, 0], ["Be", "4a", -0.0002, 0.4167, 0.0014], ["Be", "4a", 0.002, 0.2543, 0.502], ["Se", "4a", 0.1047, 0.4183, 0.3682], ["Se", "4a", 0.1349, 0.2621, 0.8701], ["Se", "4a", 0.1394, 0.0951, 0.3934]], "relaxed_in": "r²SCAN", "starting_structure": "a calculated one from the Alexandria database"}, "values": {"host_band_gap_eV": 3.53, "stable_charges": null, "transition_levels": [{"charges": "+1/-1", "above_valence_band_eV": null, "below_conduction_band_eV": null}]}, "ground_state": {"method": "r²SCAN", "program": "our DFT code", "energy_above_hull_meV_per_atom": 14, "magnetic_order": "none"}, "notes_on_the_results": {"notes": ["Charges from +1 to −3 were calculated, in a supercell of 48 atoms whose images lie 9.9 Å apart. There, at one mean-value k-point, away from Γ, VASP relaxed 21 defect structures with PBEsol, and then, with r²SCAN, the best at each charge that the defect held. A relaxation stops, often at its first step in the second functional, once it is predicted to gain under 4 meV more in the first or 8 meV in the second, and that gain is counted. One that runs out of steps may have up to 50 meV left. The size correction (after Kumagai and Oba) uses a static permittivity of 8.2 to 8.3 by axis. Of two sites it is on the one that is lowest at a charge of +1, by 0.02 eV in PBEsol. Its other charges were started only there, and on another site its levels may differ.", "VASP then ran HSE06 on four of the defect's structures and on the perfect cell, with the atoms held. Those are the states that were stable in r²SCAN or might become so, and the hybrid hasn't tested any other charge. The valence-band top is the perfect cell's highest level, moved by r²SCAN's step from its k-point to the true top, and the gap of 3.5 eV is HSE06's by our DFT code.", "As the Fermi level rises through the gap, the defect's charge seems to go from +1 to −1. (+1/−1) isn't settled: at a charge of 0, the study in r²SCAN, with self-interaction taken out, traps its electron, and the hybrid binds it less than that study does, and by under 0.6 eV if at all, on a structure from that study. Whatever that state's energy, the charges +1 and −1 cross 3.13 eV above the valence-band top and 0.41 eV below the conduction-band bottom, so the donor level is at least that deep. The charge of −1 may not be stable at all, since the state at a charge of 0 may lie lower.", "Counting from the valence-band top, the study from r²SCAN's energies, in the same gap, has (+1/−1) at 3.09 eV.", "At a charge of +1, it has 4 Se at 2.35 to 2.37 Å, where Be had 4 Se at 2.23 to 2.27 Å. At a charge of −1, it has 1 Zn at 2.41 Å and 4 Se at 2.41 to 2.63 Å, where Be had 4 Se at 2.23 to 2.27 Å, and lies 0.5 Å off the site, and one Zn atom has moved 1.1 Å towards the defect's site.", "These further numbers aren't settled. A state at a charge of 0 isn't counted, since a carrier is bound less than in r²SCAN with its self-interaction taken out. If it is counted, then by HSE06's own states, at +1, 0 and −1, the metastable (+1/0) lies 0.23 eV below the conduction-band bottom.", "HSE06 often makes so wide a gap too narrow, by a few tenths of an eV or, in the widest, by over 2 eV, so levels may lie further from one edge or both than is given, and one just inside the true gap may be missed."]}, "run_times": {"this_property": ["Our DFT code, r²SCAN single point (12 atoms, 36 k-points): 9 s on 4 vCPUs (Intel Xeon 6975P-C).", "Our DFT code, HSE06 single point with band energies (12 atoms, 3×3×3 k-mesh, bands at 3 k-points): 64 s on 16 vCPUs (Intel Xeon Platinum 8488C).", "Our DFT code, r²SCAN single point with band energies (12 atoms, 100 k-points, bands at 4 k-points): 15 s on 4 vCPUs (AMD EPYC 9R14).", "Our DFT code, r²SCAN DFPT Γ-point phonons, permittivity and Born charges with their ground state (12 atoms, 36 k-points, further k-points of its own for the field's response): 31 s on 16 vCPUs (AMD EPYC).", "pydefect, finite-size charge corrections, 28 runs: 1 to 3 s each on 4 vCPUs, summing to 56 s.", "Its runs, timed or not, include those on the perfect crystal, and the semilocal search for the defect's structures."]}}